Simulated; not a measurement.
{"formula": "GaAl3O6", "space_group": "P-1", "property": "point defect", "of": {"defect": "interstitial H"}, "method": {"name": "r²SCAN supercell at one k-point, searched from several starting structures in PBEsol, corrected for its size, and set against HSE06's band edges, with the energies of the states that are stable or nearly so from a larger supercell of 240 atoms", "program": "VASP 6.6.1, with our DFT code for the band edges and the permittivity, and pydefect 0.10.1 for the correction", "known_error": "Hydrogen's levels were 0.07 eV from measured ones on average in eight semiconductors, though in wide gaps it came out deep where a shallow state is also seen; formation energies were 0.5 eV off for Schottky and Frenkel pairs, nearly all in halides, and a like calculation of neutral oxygen vacancies was 0.8 eV off; those tests had no larger supercell."}, "notes": ["Charges from +1 to −1 were calculated, in a supercell of 120 atoms whose images lie 10.2 Å apart. There, at one mean-value k-point, away from Γ, VASP relaxed 35 defect structures with PBEsol, and then, with r²SCAN, the best at each charge that the defect held. A relaxation stops, often at its first step in the second functional, once it is predicted to gain under 4 meV more in the first or 8 meV in the second, and that gain is counted. One that runs out of steps may have up to 50 meV left. The size correction (after Kumagai and Oba) uses a static permittivity of 8.2 to 9.6 by axis.", "Only its likeliest places were calculated, so a lower one may have been missed. Only the nearest neighbours are listed, so longer bonds may be left out. HSE06 often makes so wide a gap too narrow, by a few tenths of an eV or, in the widest, by over 2 eV, so levels may lie further from one edge or both than is given, and one just inside the true gap may be missed. The edges' error also passes into the formation energies of charged states, and of those with a shallow or localised carrier.", "The remaining notes are on the crystal's structure and ground state.", "The gap in r²SCAN is typically 20 to 30% too narrow, by our tests."], "caution": "Some of these results are doubtful; see the notes after them.", "values": {"host_band_gap_eV": 5.76, "stable_charges": [1, -1], "transition_levels": [{"charges": "+1/-1", "above_valence_band_eV": 4.29, "below_conduction_band_eV": 1.48}], "formation_energy_with_fermi_level_at_valence_band_top_eV": {"+1": -1.85, "-1": 6.72}, "formation_energy_with_fermi_level_in_mid_gap_eV": 1.03, "growth_for_these_energies": {"favours_the_defect": "most", "chemical_potentials_from_elements_at_0_K_eV": {"H": -0.71}, "in_equilibrium_with": ["H₂ gas at 1000 K and 1 bar"]}}, "structure": {"cell": {"a": 5.67, "b": 5.864, "c": 6.13, "alpha": 76.17, "beta": 76.28, "gamma": 89.99}, "sites": [["Ga", "2i", 0.2041, 0.2051, 0.181], ["Al", "2i", 0.2035, 0.7043, 0.1822], ["Al", "2i", 0.3173, 0.0799, 0.6822], ["Al", "2i", 0.3179, 0.579, 0.6813], ["O", "2i", 0.1093, 0.3299, 0.6803], ["O", "2i", 0.1165, 0.8329, 0.6678], ["O", "2i", 0.2577, 0.5078, 0.003], ["O", "2i", 0.2586, 0.9907, 0.0034], ["O", "2i", 0.433, 0.6613, 0.3453], ["O", "2i", 0.4389, 0.1643, 0.3518]], "relaxed_in": "r²SCAN", "starting_structure": "an ordered model of a disordered alloy, made by putting other elements into a structure from the Materials Project or the Crystallography Open Database and relaxing it with the learned potential PET-OMat"}, "ground_state": {"method": "r²SCAN", "program": "our DFT code", "energy_above_hull_meV_per_atom": 12, "magnetic_order": "none"}, "notes_on_the_results": {"notes": ["Aligned by the mean electrostatic potential, HSE06's valence-band top lies 0.90 eV below r²SCAN's, and its conduction-band bottom 0.22 eV above r²SCAN's, whose gap is 4.64 eV with the supercell's settings. Unless it is said below, a deep level stays put while those edges move, so its depth changes by that edge's shift.", "With r²SCAN, VASP also relaxed the states that are stable or nearly so in a larger supercell, of 240 atoms whose images lie 14.1 Å apart, and corrected them likewise. That changed their energies by −0.01 eV at +1, −0.01 eV at 0 and 0.00 eV at −1. The results include those changes, while the structures and any other state's energy are the first cell's. Counting from the valence-band top, the first cell alone gave (+1/−1) at 4.28 eV.", "The level (+1/−1) takes more than one electron at once (negative U), and there the charge 0 lies 0.79 eV higher with its electron self-trapped (and its self-interaction taken out).", "At a charge of +1, it has 2 O at 1.12 to 1.31 Å. At a charge of −1, it has 1 Ga at 1.60 Å and 1 Al at 1.63 Å.", "These further numbers aren't settled. The distortion that traps the electron costs 2.17 eV, so that its light would peak at 2.90 eV.", "With the Fermi level at the valence-band top, the formation energy is 3.22 eV at a charge of 0. By these runs that charge is never stable.", "H₂ is taken as no richer than at 1000 K and 1 bar, and all else is at 0 K. Steam and hydrogen's other gaseous compounds are counted only as solids at 0 K, so in a crystal that hydrogen reduces easily the true formation energy is higher. With the Fermi level less than 1.85 eV above the valence-band top its energy is below zero, so it would form until it had pushed the Fermi level back."]}, "run_times": {"this_property": ["Our DFT code, r²SCAN single point (20 atoms, 48 k-points): 9 s on 4 vCPUs (Intel Xeon 6975P-C).", "Our DFT code, HSE06 single point with band energies (20 atoms, 36 k-points, bands at 6 k-points): 82 s on 16 vCPUs (AMD EPYC).", "Our DFT code, r²SCAN single point with band energies (20 atoms, 100 k-points, bands at 4 k-points): 10 s on 4 vCPUs (AMD EPYC 9R45).", "Our DFT code, r²SCAN DFPT Γ-point phonons, permittivity and Born charges with their ground state (20 atoms, 48 k-points, further k-points of its own for the field's response): 4 s on one H100 GPU.", "pydefect, finite-size charge corrections, 40 runs: 2 to 4 s each on 4 vCPUs, summing to 1.8 min.", "Its runs, timed or not, include those on the perfect crystal, and any on an element, but not those behind its hull of competing phases."]}}